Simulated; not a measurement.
{"material": "Fm-3m LaSb(100) on Pm-3m SrMg(100)", "family": "joints between two conductors", "design": {"substrate": "SrMg", "film": "LaSb", "fit": 1}, "method": "One abrupt interface between two stoichiometric slabs in vacuum, at 0 K, with the film strained to the substrate. Indices are on the axes of each space group's standard setting. Each crystal was relaxed beforehand in r²SCAN+rVV10 in VASP. The learned potential PET-MAD ranked its faces and endings, and with D3 chose the arrangement, and but for magnetic metals and some other magnets set the film's thinning and inner displacements and each slab's far face, which DFT holds as they are. r²SCAN+rVV10 in our DFT code (PAW, 480 eV, dipole correction) relaxed up to 6 Å on each side of the interface, and the same atoms of each slab alone, for up to three pairs of endings. The values are those of the pair with the highest work of separation less the cost of its two cuts, which is the potential's less what the bare slabs gain in DFT.", "check_against_measurements": {"summary": "The works were compared with published values for 30 pairs. The 6 pairs of solid elements, whose values rest on estimated surface energies, were 0.27 J/m² off (root mean square), but the 24 of a metal on a carbide, nitride or boride, mostly measured as liquid drops and then raised by 28% (the median by which the solid metals' calculated surface energies exceed their liquids' measured surface tensions), were 1.3 J/m² too high on average, and their differences hardly beat predicting none (1.15 against 1.26 J/m²). The work functions of 41 faces, nearly all of elements, were 0.31 eV off, and 0.11 eV too low on average. Works between other compounds, and the distance, are unchecked. About a fifth of the library was added after this comparison: most of its magnets, ordered alloys and semimetals, every crystal of over 24 atoms, and those with Pr, Nd or a noble gas.", "properties": {"work of separation": {"bar": "missed, with an error in a change of 1.18 J/m², against a bar of 0.45 and 1.44 for predicting no change", "least_change_taken_as_resolved": "1.45 J/m²"}, "contact potential": {"bar": "missed, with an error in a change of 0.41 eV, against a bar of 0.30 and 0.82 for predicting no change", "least_change_taken_as_resolved": "0.45 eV"}}}, "warnings": ["Nothing tests how far the two crystals would react in time, or whether this interface could be grown. Other faces, endings or oxygen contents can give very different values."], "caution": "Some of these results are doubtful; see the notes after them.", "substrate": {"formula": "SrMg", "space_group": "Pm-3m", "lattice_lengths_A": [4.179, 4.179, 4.179], "face": "(100)", "cells_in_the_ending": 1, "outer_planes_before_relaxing": "Mg, Sr at 2.1 Å", "on_the_relaxed_bare_face": "each element's outermost atom lies at a depth of 0.0 Å for Mg and 2.0 Å for Sr", "bare_work_function_eV": 3.42}, "film": {"formula": "LaSb", "space_group": "Fm-3m", "lattice_lengths_A": [6.539, 6.539, 6.539], "face": "(100)", "cells_in_the_ending": 1, "outer_planes_before_relaxing": "LaSb, LaSb at 3.3 Å", "on_the_relaxed_bare_face": "each element's outermost atom lies at a depth of 0.0 Å for Sb and 0.1 Å for La", "note": "The lattice lengths are the unstrained crystal's, and the bare levels the strained film's.", "bare_work_function_eV": 3.92}, "fit": "4 cells of LaSb(100) on 5 of SrMg(100), with [01-1] along [012], in 87.3 Å² and 62 atoms; the film is strained by +1.1% and +1.1% in the plane and +0.0% along its normal", "values": {"work_of_separation_J_per_m2": 1.04, "shortest_distance_across_A": 2.88, "contact_potential_eV": 0.51}, "standard_errors": {"contact_potential_eV": 0.11}, "definitions": {"work_of_separation_J_per_m2": "The energy to part the interface into two relaxed slabs, with the film still strained.", "shortest_distance_across_A": "The shortest distance between an atom of the substrate and one of the film.", "contact_potential_eV": "The film's work function less the substrate's, on the bare faces that join.", "standard_errors": "Rough allowances for tied endings, a field in a slab, charge in r²SCAN's bands or a semimetal's gap on the k-mesh. They aren't statistical, and leave out the method's own error."}, "search": ["the learned potential PET-MAD, with D3's dispersion, relaxed 32 placings of 2 pairs of endings, and has a work of separation of 1.04 J/m² for this one", "SrMg ends, before relaxing and in one cell of its face, in Mg, Sr at 2.1 Å", "LaSb ends, before relaxing and in one cell of its face, in LaSb, LaSb at 3.3 Å"], "other_endings": ["in the same DFT with SrMg ending in Sr, Mg at 2.1 Å, which ranks 0.15 J/m² behind: contact potential +1.16 eV and work of separation 0.89 J/m², with a bare work function of 2.76 eV for SrMg and Sb–Sr nearest across (its joined cell's furthest atom, of Sb, moved 0.70 Å)"], "bonding": "shortest distance across 2.88 Å (Sb–Mg, the film's atom first); contacts within 1.17 times their covalent radii and 0.7 Å of both atoms' shortest: Sb–Mg 9.2 per nm² at 2.88–3.26 Å, La–Mg 9.2 per nm² at 3.33–3.53 Å", "structure": {"cell_A": [[4.179, 8.358, 0.0], [-8.358, 4.179, 0.0], [0.0, 0.0, 35.84]], "symbols": "Sr Mg Sr Mg Sr Mg Sr Mg Sr Mg Sr Mg Sr Mg Sr Mg Sr Mg Sr Mg Sr Mg Sr Mg Sr Mg Sr Mg Sr Mg La Sb La Sb La Sb La Sb La Sb La Sb La Sb La Sb La Sb La Sb La Sb La Sb La Sb La Sb La Sb La Sb", "substrate_atoms": 30, "positions_from_the_learned_potential_A": [[-4.18, 4.18, 6.67], [-2.09, 6.27, 8.74], [-4.18, 4.18, 10.8], [-2.13, 6.43, 13.07], [-4.22, 3.95, 14.5], [-2.95, 5.35, 17.12], [-4.18, 8.36, 6.67], [-2.09, 10.45, 8.74], [-4.18, 8.36, 10.8], [-2.23, 10.05, 13.09], [-4.18, 8.39, 15.66], [-2.1, 11.02, 16.76], [-0.0, 0.01, 6.67], [-6.27, 6.27, 8.74], [4.18, 8.36, 10.8], [-6.11, 6.66, 13.11], [0.06, 0.22, 14.49], [-6.23, 5.73, 16.75], [-0.0, 4.18, 6.67], [2.09, 6.27, 8.74], [-0.0, 4.18, 10.8], [2.12, 6.12, 13.05], [0.03, 4.28, 15.43], [3.0, 7.26, 17.15], [-0.0, 8.36, 6.67], [-2.09, 2.09, 8.74], [-0.0, 8.36, 10.8], [-2.09, 2.08, 12.76], [-0.02, 8.26, 15.46], [-2.08, 2.11, 16.97], [1.06, 8.38, 29.01], [-2.07, 7.33, 29.17], [-2.07, 7.33, 25.9], [1.06, 8.38, 25.86], [1.09, 8.4, 22.64], [-2.06, 7.35, 22.64], [-1.99, 7.45, 19.54], [1.12, 8.41, 19.15], [-1.03, 4.2, 29.01], [-4.16, 3.15, 29.17], [-4.16, 3.16, 25.9], [-1.03, 4.2, 25.86], [-1.06, 4.21, 22.64], [-4.18, 3.16, 22.65], [-4.25, 3.15, 19.54], [-1.09, 4.2, 19.14], [-3.12, 10.47, 29.01], [2.1, 5.24, 29.17], [2.11, 5.24, 25.9], [-3.12, 10.47, 25.86], [-3.14, 10.48, 22.66], [2.08, 5.25, 22.65], [2.01, 5.16, 19.55], [-3.25, 10.43, 19.34], [-5.21, 6.29, 29.01], [0.01, 1.07, 29.17], [0.02, 1.07, 25.9], [-5.21, 6.29, 25.86], [-5.18, 6.3, 22.66], [0.02, 1.09, 22.64], [0.11, 1.1, 19.54], [-5.08, 6.35, 19.32]], "relaxed_positions_A": [[-4.18, 4.18, 6.67], [-2.09, 6.27, 8.74], [-4.18, 4.18, 10.8], [-2.08, 6.41, 13.01], [-4.24, 4.0, 14.54], [-2.96, 5.36, 17.2], [-4.18, 8.36, 6.67], [-2.09, 10.45, 8.74], [-4.18, 8.36, 10.8], [-2.16, 10.08, 13.05], [-4.18, 8.37, 15.45], [-2.12, 10.96, 16.85], [-0.0, 0.01, 6.67], [-6.27, 6.27, 8.74], [4.18, 8.36, 10.8], [-6.18, 6.64, 13.05], [0.08, 0.18, 14.53], [-6.21, 5.75, 16.84], [-0.0, 4.18, 6.67], [2.09, 6.27, 8.74], [-0.0, 4.18, 10.8], [2.08, 6.14, 12.99], [0.01, 4.27, 15.44], [3.02, 7.25, 17.22], [-0.0, 8.36, 6.67], [-2.09, 2.09, 8.74], [-0.0, 8.36, 10.8], [-2.1, 2.08, 12.82], [0.01, 8.26, 15.46], [-2.09, 2.11, 17.06], [1.06, 8.39, 29.13], [-2.08, 7.35, 29.29], [-2.07, 7.35, 26.01], [1.05, 8.39, 25.98], [1.08, 8.4, 22.73], [-2.06, 7.35, 22.75], [-2.0, 7.44, 19.62], [1.12, 8.41, 19.25], [-1.03, 4.21, 29.13], [-4.17, 3.17, 29.29], [-4.16, 3.17, 26.01], [-1.04, 4.21, 25.98], [-1.04, 4.21, 22.72], [-4.16, 3.16, 22.78], [-4.25, 3.16, 19.64], [-1.09, 4.2, 19.25], [-3.12, 10.48, 29.13], [2.1, 5.26, 29.29], [2.11, 5.26, 26.01], [-3.12, 10.48, 25.98], [-3.13, 10.48, 22.76], [2.09, 5.26, 22.75], [2.03, 5.17, 19.63], [-3.22, 10.46, 19.46], [-5.21, 6.3, 29.13], [0.01, 1.08, 29.29], [0.02, 1.08, 26.01], [-5.21, 6.3, 25.98], [-5.2, 6.3, 22.76], [0.02, 1.09, 22.78], [0.1, 1.09, 19.65], [-5.11, 6.34, 19.45]], "largest_force_eV_per_A": 0.034}, "notes_on_the_results": {"warnings": ["LaSb has few states at its Fermi level, which its faces, strain or doping can therefore move, and it's calculated without spin–orbit coupling. On this k-mesh its slab shows a gap of 0.22 eV, within which that level is unsure, and the standard errors allow half of it.", "The joined cell has rearranged, moving an atom of Mg in SrMg by 1.4 Å, and another search could end elsewhere.", "In the joined cell, through much of the slab of SrMg, some distances between neighbours have changed by about 0.4 Å beyond any strain, so it may no longer have the structure that is named."]}, "run_times": ["structure search with the learned potential PET-MAD and D3 (62 atoms): 109 s on 16 vCPUs (AMD EPYC).", "r²SCAN+rVV10 relaxation of a slab in our DFT code, 3 runs (30 to 62 atoms): 73 to 288 s each on 16 vCPUs (AMD EPYC).", "r²SCAN+rVV10 single point of a slab in our DFT code, 3 runs (30 to 62 atoms): 112 to 891 s each on 16 vCPUs (AMD EPYC).", "r²SCAN+rVV10 relaxation of a slab in our DFT code, 2 runs (32 to 62 atoms): 45 to 100 s each on 16 vCPUs (AMD EPYC).", "r²SCAN+rVV10 single point of a slab in our DFT code, 2 runs (32 to 62 atoms): 71 to 307 s each on 16 vCPUs (AMD EPYC)."]}